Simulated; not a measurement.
{"formula": "Bi2RuO6", "space_group": "P4_2/mnm", "property": "orbital make-up of the electronic states", "method": {"name": "r²SCAN, with Löwdin's projections of the states", "program": "our DFT code", "known_error": "In our tests on 61 crystals, our DFT code and VASP agreed within 0.05 eV on a centre and 1 point on a share nine times in ten, but another choice of orbitals often changes a share by 10 to 60% of itself, and typically moves a centre by 0.1 eV, or by 0.3 for an early metal's d and 0.7 for a metal's p."}, "notes": ["Our DFT code projects the states on free atoms' orbitals, made orthogonal by Löwdin's method, and our own script averages over energy, so counts and shares are approximate.", "A shell's centre is the mean energy of the middle 80% of its filled states, over all its element's atoms, and its marks are the means around their 10% and 90% points. Its count includes its share of the bonds, so a formally empty shell has one too.", "What a shell has below the lowest energy that is counted, as in the 2s bands of N, O and F, is left out, so its count can be short.", "Energies are from the Fermi level, and states are counted down to −12 eV, or −17 for Bi 6s. A shell may have gaps between its marks, so its centre is a mean and needn't be a level. Weight in a distant band can pull a mark far out, and the centre too.", "Densities of states are of both spins, and are converged to about 5%, except beside narrow peaks and in dips. Those at the Fermi level are averaged over about 0.1 eV, so beside a steep edge they take in its tail.", "The rest of the states lies in shells that aren't named, such as most elements' outer s, or in no orbital, as between the atoms. Most metals' empty p shells aren't projected on, so their neighbours' counts and shares take in part of that weight.", "These states are calculated without spin–orbit coupling, which would split Bi 6p.", "The remaining notes are on the crystal's structure and ground state.", "Without a U, r²SCAN can turn an insulating oxide or halide with moments into a metal.", "The magnetic orders were compared without spin–orbit coupling, which is strong on Ru, and can change which is lowest.", "r²SCAN can give a metal moments that are too large, or that the real one lacks, and can choose the wrong order."], "structure": {"cell": {"a": 4.973, "c": 10.072}, "sites": [["Bi", "4e", 0, 0, 0.3338], ["Ru", "2a", 0, 0, 0], ["O", "4f", 0.2779, 0.2779, 0], ["O", "8j", 0.318, 0.318, 0.3528]], "relaxed_in": "r²SCAN", "starting_structure": "a calculated one from the Alexandria database"}, "values": {"filled_shells": {"Bi 6s": {"electrons_per_atom": 1.6, "centre_eV": -8.89, "lower_mark_eV": -10.8, "upper_mark_eV": -1.1}, "Bi 6p": {"electrons_per_atom": 1.2, "centre_eV": -4.96, "lower_mark_eV": -6.8, "upper_mark_eV": -2.2}, "Ru 4d": {"electrons_per_atom": 5.6, "centre_eV": -4.24, "lower_mark_eV": -6.7, "upper_mark_eV": -0.8}, "O 2p": {"electrons_per_atom": 4.9, "centre_eV": -3.66, "lower_mark_eV": -6.8, "upper_mark_eV": -1.4}}, "states_at_the_fermi_level_per_eV_per_atom": 0.21, "mean_states_per_eV_per_atom_in_ranges_from_the_fermi_level": {"−1.5 to 0 eV": 0.36, "−0.3 to 0 eV": 0.17, "0 to 0.3 eV": 0.2, "0 to 1.5 eV": 0.3}, "shares_at_the_fermi_level_percent": {"O 2p": 54, "Ru 4d": 24, "Bi 6s": 15, "Bi 6p": 4, "the rest": 4}, "states_at_the_fermi_level_per_eV_per_atom_of_its_element": {"Bi 6s": 0.14, "Bi 6p": 0.034, "Ru 4d": 0.45, "O 2p": 0.17}}, "ground_state": {"method": "r²SCAN", "program": "our DFT code", "energy_above_hull_meV_per_atom": 67, "magnetic_order": "antiferromagnetic"}, "notes_on_the_results": {"notes": ["Within 1.5 eV of the Fermi level the density of states, per eV and atom and averaged over about 0.1 eV, is highest (0.77) at +1.10 eV. It stays above half of that from +0.93 to +1.23 eV. Within 1.5 eV of the Fermi level it is lowest (0.001) at the upper end of that range.", "The remaining notes are on the crystal's structure and ground state.", "The crystal lies 67 meV per atom above another structure of this formula, one built by analogy with a form of Bi₂WO₆, in space group C2/m."]}, "run_times": {"this_property": ["Our DFT code, r²SCAN single point with density of states (36 atoms, 100 k-points, 700-point k-mesh for the density of states, spin-polarised): 1.9 min on 16 vCPUs (AMD EPYC)."]}}